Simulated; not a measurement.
{"formula": "Sc2Cu2Al", "space_group": "P4/mbm", "property": "plasma frequency and Fermi velocity", "method": {"name": "r²SCAN", "program": "The DFT code and BoltzTraP2 26.3.1", "known_error": "In our tests on 28 metals, its plasma frequencies missed the measured ones by 13% in the median and were mostly too high, most of all in the magnets Fe and FeSn, at 1.7 and 2.6 times the measured."}, "notes": ["BoltzTraP2 interpolated the bands from 784 irreducible k-points. The sums over the Fermi surface are at 300 K, without spin–orbit coupling. The plasma frequency is Drude's, unscreened. All electrons are taken to have one mean free path λ, which isn't calculated. Correlations that make electrons heavier are left out."], "structure": {"cell": {"a": 7.009, "c": 3.452}, "sites": [["Sc", "4g", 0.1711, 0.6711, 0], ["Cu", "4h", 0.3737, 0.8737, 0.5], ["Al", "2b", 0, 0, 0.5]], "relaxed_in": "r²SCAN", "starting_structure": "a calculated one from the Alexandria database"}, "values": {"plasma_frequency_eV": 4.1, "rms_fermi_velocity_1e5_m_per_s": 3.84, "resistivity_times_mean_free_path_1e-16_ohm_m2": 12.0, "lowest_plasma_frequency_eV": 3.2, "highest_plasma_frequency_eV": 5.48, "resistivity_times_mean_free_path_along_best_axis_1e-16_ohm_m2": 7.13, "resistivity_times_mean_free_path_along_worst_axis_1e-16_ohm_m2": 18.3}, "ground_state": {"method": "r²SCAN", "program": "dft", "energy_above_hull_meV_per_atom": 22, "magnetic_order": "none"}, "notes_on_the_results": {"notes": ["The plasma frequency is 3.20 eV in the ab plane and 5.48 along c, with a root mean square of 4.10. On their own k-mesh, these sums have 0.74 states per eV and atom at the Fermi level.", "The resistivity times λ is 18.3 × 10⁻¹⁶ Ω m² in the ab plane and 7.13 along c, with a harmonic mean of 12.0."]}, "run_times": {"this_property": ["r²SCAN single point with band energies (10 atoms, 252 k-points, bands at 60 k-points): 18 s on 4 vCPUs (AMD EPYC).", "r²SCAN single point with band energies, 6 runs (10 atoms, 252 k-points): from 9 s (bands at 130 k-points) to 17 s (bands at 784 k-points) on 16 vCPUs (AMD EPYC), summing to 72 s.", "BoltzTraP2, band interpolation and Boltzmann transport, 4 runs (10 atoms, 9 bands): from 5 s (60 irreducible k-points) to 11 s (784 irreducible k-points) on 4 vCPUs (AMD EPYC), summing to 26 s.", "Together these used 22 vCPU-minutes."]}}